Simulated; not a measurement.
{"defect": "a dangling bond on Si, backed by three C", "passivant": "CH₃", "place": "0.8 Å into the 4H-SiC from interface 1, the Si face, (0001), of 4H-SiC under SiO₂", "stack": "SiO₂ on the polar faces of 4H-SiC", "series": ["one dangling bond's passivants (at H183, a dangling bond on Si, backed by three C) in a stack of SiO₂ on the polar faces of 4H-SiC, by the passivant", "CH₃ on the dangling bonds in a stack of SiO₂ on the polar faces of 4H-SiC"], "model": "The clean cell has 282 atoms and is 11.1 × 11.1 Å in the plane. It repeats 15 Å of 4H-SiC and 11 Å of amorphous SiO₂, with no vacuum. In the plane the 4H-SiC has r²SCAN's lattice constant (a = 3.078 Å). The film is one small, fully bonded network of about 2.2 g/cm³, which stands in for the glass. Interface 1 has 11 Si–O bonds to the film, with one C adatom on three Si. Interface 2 has eight C–Si and three C–O bonds to the film. The cell is one of 48 networks that were annealed by switching bonds under a model of springs, with eight H atoms on chosen sorts of site. The learned potential PET-MAD relaxed the lowest, and r²SCAN chose among eight for a low energy, a clean gap, a small field in the channel and a usual density. The cell was aged until 47 anneals and pushes with PET-MAD proposed nothing that r²SCAN put 0.01 eV lower. r²SCAN then relaxed its atoms and its period. A real interface has many local structures, and this is only one.", "method": "Plane-wave PAW DFT in our DFT code, with waves that fade out about a cutoff of 510 eV and end at 561, the one k-point (¼, ¼, ¼) and 0.01 eV of Gaussian smearing. The meta-GGA r²SCAN and the screened hybrid HSE06 each relaxed all the atoms, at a fixed lattice. The learned potential PET-MAD, which knows no charge, relaxed 12 starts of the bare defect and 70 with the passivant, and proposed their forms. Rough neutral single points, and then the relaxed states' orbitals, suggested which charges could be stable with the Fermi level between about -1.6 and 4.7 eV on HSE06's scale below. No charge past ±4 was tried, nor past ±2 in a cell that differs from the clean one only by an O atom or an added H. r²SCAN relaxed the likeliest forms, and any that were built by rule, with the charge +1, 0 or −1 when bare and +2, +1 or 0 with the passivant. In each charge that the passivated one held, it also relaxed any new form among the lowest two that another learned potential found from those forms and 32 or more distortions. For the passivated defect that search had two rounds, whose starts and forms are counted together, repeats included. The second had more and other distortions, and handed up to twice as many forms to r²SCAN. HSE06 relaxed the lowest of them, and further starts. Each charge's lowest state was then solved again with a free spin and a search for lower electronic states. A charge counts only if it stays at the defect, and its periodic images are removed by this study's own solution of Komsa and Pasquarello's model for layered dielectrics. The single points are only of the charges that HSE06 holds. So small a cell can't show a shallow level. A layer's band edges are calculated apart, in the same functional on a k-mesh, and lined up by the potential at its inner atoms. They are the bulk material's, and lack a thin layer's confinement, though a monolayer's are those of the lone sheet. A crystal's have r²SCAN's shift from spin–orbit coupling, which nothing else has, and a glass's lie in the tails of its bands. No energy has vibrations or temperature.", "known_errors": "Against 10 measured activation energies of H₂'s reaction with dangling bonds and of the H's loss, with zero-point terms, HSE06 was 0.35 eV off on average (16% of their size). That missed our marks, but beat predicting no change between like cases. The others' mean misses were: HISS 0.36 eV (17%), r²SCAN 0.39 eV (18%). At the Si and Ge of a channel, its barriers counted from H₂ in the gas were on average 0.33 eV too low (21%), and its energies to free an H atom 0.48 eV too high (18%). Some of the measured barriers count from H₂ dissolved in the oxide, which could move that first error by 0.1 eV (6%) either way. Those are all in Si, SiGe, SiC or SiO₂, and no other material's, passivant's or step's energy was checked. r²SCAN's anharmonic X–H stretches were on average 2.6% from 12 measured ones, some of them on free surfaces. That failed our check, as it did no better between like cases than predicting no change. Against 10 measured levels of dangling bonds at Si and SiC under SiO₂, HSE06 was 0.58 eV off on average (28% of the gap). That failed our check, as it did no better between like cases than predicting no change. On Si its +1/0 levels were on average 0.31 eV too low (28%), and its 0/−1 levels 0.13 eV too high (12%). On SiC those of a C adatom over a second-layer C, which may not be the measured centre, were 2.01 eV too high (62%). On the hollow site, which was tried afterwards, its +1/0 level was 0.43 eV too low (13%), and its 0/−1 level 0.92 eV too high (28%). Against 46 measured levels of main-group defects in bulk crystals, placed in the middle of such stacks' channels, HSE06 gave a value for 43, and was 0.13 eV off on average (7% of the gap). That missed our marks, but beat predicting no change between like cases. Against 24 measured levels of transition metals placed likewise, HSE06 was 0.18 eV off on average (13% of the gap). That passed our check. Against 9 measured levels in insulators, which are less surely assigned, HSE06 gave a value for 7, and was 0.54 eV off on average (8% of the insulator's calculated gap), mostly too low. That missed our marks, but beat predicting no change between like cases. Against 36 measured valence offsets at insulators, HSE06 was 0.73 eV off on average (36% of their size), mostly too low. That missed our marks, but beat predicting no change between like cases. HSE06's isotropic hyperfine couplings were a median of 22% from 9 measured ones. That missed our marks, but beat predicting no change between like cases. This stack's HSE06 barrier for holes from 4H-SiC into amorphous SiO₂, at its (0001) face, is 0.64 eV (23%) under the median of 4 laboratories' measurements, which span 1.1 eV. This stack's HSE06 barrier for electrons from the valence edge of 4H-SiC into amorphous SiO₂, at its (0001) face, is 0.72 eV (12%) under one laboratory's measurement. A 4×4 k-mesh moved r²SCAN's formation energies of seven defects by up to 0.03 eV (about 1%) in a stack on Si that is 12 Å wide, and a Si vacancy's by 0.18 eV (about 5%) in one of 11 Å. The search for forms had one round unless the method says two, and it can miss a lower one, above all in a glass. After one round, a harder search put some charge over 0.1 eV lower in r²SCAN in 18 of 70 random defects, by 0.55 eV on average (19% of those formation energies) and up to 1.3. After two, a third round did so in 8 of 50 others, by 0.47 eV on average (23% of those formation energies) and up to 1.0. A state with fewer than two unpaired electrons had our DFT code's light search for lower electronic states, and its standard one lowered none of 180 such states. In 139 defects, VASP's r²SCAN levels on the same structures differed by 0.02 eV on average (0.8% of the first layer's HSE06 gap). In 73 cases drawn at random, a wider search from another seed found a passivated form over 0.1 eV lower in r²SCAN for 21, by up to 3.44 eV (74% of its binding energy). In 69 cases, VASP's r²SCAN binding energy on the same structures differed by 0.03 eV on average (0.5%).", "notes": ["The stack was built round an H atom at this site, so a larger passivant may have less room than one that was there as the insulator grew.", "In each charge the search preferred forms in which the passivant stays as a cap on that atom. One with other bonds can be lower.", "With the passivant: Other charges were tried only in r²SCAN, which gave none that HSE06 took up. This cell can't show a shallow level.", "With the passivant: The defect may have further levels in its own layer's wider gap, since a charge whose orbital lies in the bands of 4H-SiC can't be kept on it here.", "With the passivant: In charge 0 it lies 0.9 Å into the amorphous SiO₂ from interface 1, the Si face, (0001), of 4H-SiC under SiO₂."], "conventions": "Edges, levels and orbitals count from each functional's own valence edge of 4H-SiC, where that layer comes nearest to the bare defect. A built-in field makes that edge vary with depth, which moves any energy that changes the charge. A binding energy is what it takes to remove the passivant, and a reaction energy is negative where passivation gives energy off. A solid element has its r²SCAN structure, a dense k-mesh, and no spin unless it's Cr, Mn, Fe, Co or Ni. An energy at an edge or at mid-gap has the Fermi level there in 4H-SiC, and each defect in its lowest held charge. Atoms keep their numbers in the clean stack, added ones follow those, and z runs across the layers. Each near atom is at its periodic image nearest the defect, so a bond may cross the cell's edge. An IAO charge is an atom's charge in our DFT code's intrinsic atomic orbitals.", "band_edges_eV": {"HSE06": {"4H-SiC": {"valence": 0.0, "conduction": 3.13}, "amorphous SiO₂": {"valence": -2.17, "conduction": 5.3}}, "HISS": {"4H-SiC": {"valence": 0.0, "conduction": 3.67}, "amorphous SiO₂": {"valence": -2.55, "conduction": 5.99}}, "TASK": {"4H-SiC": {"valence": 0.0, "conduction": 2.96}, "amorphous SiO₂": {"valence": -2.02, "conduction": 6.48}}, "r²SCAN": {"4H-SiC": {"valence": 0.0, "conduction": 2.6}, "amorphous SiO₂": {"valence": -1.76, "conduction": 4.6}}, "G₀W₀ from HSE06, in the bulk crystal, on HSE06's scale, with no like correction to the defect's levels": {"known_error": "G₀W₀'s edges aren't shown to be better than the hybrids'. It has no vertex terms or vibrations, its gap of Si is 1.41 eV, or 26% over the 1.12 measured at room temperature, and a start from r²SCAN made seven crystals' gaps 6 to 15% narrower.", "4H-SiC": {"valence": -0.68, "conduction": 3.01}}}, "binding_energy_eV": {"against a free CH₃ radical": {"with both in charge 0": {"HSE06": 1.58, "HISS": 1.66, "r²SCAN": 1.58}, "at the valence edge": {"HSE06": -0.14, "HISS": -0.33, "r²SCAN": 0.31}, "at mid-gap": {"HSE06": 1.42, "HISS": 1.5, "r²SCAN": 1.58}, "at the conduction edge": {"HSE06": 1.49, "HISS": 1.52, "r²SCAN": 1.58}}}, "reaction_energy_at_mid-gap_eV": {"exchanging atoms with graphite and H₂ molecules": {"HSE06": -0.31, "HISS": -0.51, "r²SCAN": -0.47}, "from CH₄, giving off 1/2 H₂": {"HSE06": 1.06, "HISS": 0.95, "r²SCAN": 0.77}}, "effect on the gap of 4H-SiC": {"bare, it has a deep level in the gap; with the passivant, it is neutral across the gap": ["HSE06", "HISS", "r²SCAN"]}, "lowest_held_charges_as_the_Fermi_level_rises_through_that_gap": {"bare": {"HSE06": ["+1", "0", "−1"], "HISS": ["+1", "0", "−1"], "TASK": ["+1", "0"], "r²SCAN": ["+1", "0"]}, "passivated": {"HSE06": ["0"], "HISS": ["0"], "r²SCAN": ["0"]}}, "charge_transition_levels_eV": {"bare": {"+1/0": {"HSE06": 1.72, "HISS": 1.99, "TASK": 1.47, "r²SCAN": 1.26}, "0/−1": {"HSE06": 3.05, "HISS": 3.54, "TASK": 2.97, "r²SCAN": 2.67}}, "passivated": "No deep level was found."}, "agreement_of_the_functionals": {"spread_of_the_binding_energy_at_mid-gap": "0.16 eV, or 11% of HSE06's binding energy", "all_give_the_reaction_with_the_elements_one_sign": true, "all_give_one_effect_on_the_gap": true}, "bare_at_mid-gap_in_HSE06": [{"charge": "+1", "net_spin_moment_mu_B": 0, "atoms": [{"atom": "Si171", "bonds_angstrom": {"C156": 1.813, "C155": 1.817, "C153": 1.822}, "bond_angles_degrees": [116.4, 117.7, 119.1], "iao_charge": 1.18, "iao_charge_in_the_clean_stack": 0.9}], "largest_move_of_a_host_atom_angstrom": {"within 5 Å": 0.38, "beyond": 0.14}, "localised_orbitals": [{"eV": 2.19, "spin": "both", "filling": 0.0, "share_on_the_near_atoms": 0.81, "largest_shares": {"Si171": 0.39}}], "included_correction_for_periodic_images_eV": 0.1}], "passivated_in_HSE06": [{"charge": "0", "net_spin_moment_mu_B": 0, "atoms": [{"atom": "C283", "bonds_angstrom": {"H284": 1.06, "H285": 1.081, "H286": 1.09, "Si171": 1.853}, "bond_angles_degrees": [104.0, 105.9, 106.1, 106.3, 109.2, 124.1], "iao_charge": -0.81}, {"atom": "H284", "bonds_angstrom": {"C283": 1.06}, "iao_charge": 0.18}, {"atom": "H285", "bonds_angstrom": {"C283": 1.081}, "iao_charge": 0.21}, {"atom": "H286", "bonds_angstrom": {"C283": 1.09}, "iao_charge": 0.18}, {"atom": "Si171", "bonds_angstrom": {"C283": 1.853, "C153": 1.897, "C156": 1.899, "C155": 1.924}, "bond_angles_degrees": [93.3, 105.8, 111.0, 111.6, 111.8, 122.9], "iao_charge": 1.05, "iao_charge_in_the_clean_stack": 0.9}], "new_bonds_angstrom": {"Si171–C283": 1.85, "C283–H284": 1.06, "C283–H285": 1.08, "C283–H286": 1.09}, "largest_move_of_a_host_atom_angstrom": {"within 5 Å": 0.53, "beyond": 0.22}, "included_correction_for_periodic_images_eV": 0.0, "near_atoms_angstrom": {"C283": [0.0, -0.01, 0.13], "H285": [-0.52, 0.93, 0.22], "H286": [-0.74, -0.79, 0.27], "H284": [0.63, -0.05, 0.99], "Si171": [0.63, -0.08, -1.61], "C153": [-1.06, -0.6, -2.31], "O277": [-2.51, 0.8, -0.15], "O264": [2.17, -0.49, 1.76], "O226": [1.36, -2.64, 0.13], "Si179": [-2.3, 0.68, -1.76], "C156": [1.12, 1.64, -2.25], "O225": [-0.07, 3.09, -0.04], "O241": [2.6, 1.71, 0.09], "Si220": [2.52, 1.09, 1.6], "Si211": [1.85, -2.08, 1.58], "C155": [2.03, -1.27, -2.18], "Si178": [-1.65, -2.34, -1.74], "Si172": [-0.13, 2.91, -1.69], "O236": [1.44, 1.9, 2.51], "Si168": [1.53, -2.94, -1.5], "Si174": [2.81, 2.05, -1.52], "H182": [-3.14, -2.68, 0.63], "Si138": [-1.01, -0.57, -4.19], "Si141": [1.15, 1.65, -4.13], "Si140": [2.01, -1.29, -4.09]}}], "hydrogen's_vibrations_in_r²SCAN": {"charge": "0", "stretches_with_only_that_bond's_atoms_moving_per_cm": [{"bond": "C283–H286", "length_angstrom": 1.09, "with_H": {"harmonic": 3071, "anharmonic_fundamental": 2947}, "with_D": {"harmonic": 2254, "anharmonic_fundamental": 2187}}]}, "charges_tried_and_not_held_with_the_passivant": {"r²SCAN": {"+2": "a hole lay in the stack's own filled states, wholly or in part", "+1": "a hole lay in the stack's own filled states, wholly or in part"}}, "run_times": ["r²SCAN relaxation in our DFT code, 5 runs (281 to 282 atoms): 48 to 123 s each on 16 vCPUs (AMD EPYC).", "search of the defect's forms with the learned potential PET-MAD, 3 runs (281 to 285 atoms): 452 to 1,106 s each on 16 vCPUs (AMD EPYC).", "r²SCAN single point with a search for lower states in our DFT code, 3 runs (281 to 282 atoms): 100 to 117 s each on 16 vCPUs (AMD EPYC).", "r²SCAN rough single points on the proposed forms in our DFT code, 5 runs (281 to 285 atoms): 29 to 122 s each on 16 vCPUs (AMD EPYC, AMD EPYC 9755).", "r²SCAN single point with a search for lower states in our DFT code (281 atoms): 14 s on one H200.", "HSE06 relaxation in our DFT code, 3 runs (281 to 282 atoms): 184 to 367 s each on 16 vCPUs (AMD EPYC).", "HSE06 single point with a search for lower states in our DFT code, 4 runs (281 to 282 atoms): 29 to 42 s each on one H200.", "HSE06 relaxation in our DFT code, 2 runs (281 to 285 atoms): 15 to 17 s each on one H100.", "HISS single point with a search for lower states in our DFT code, 3 runs (281 to 285 atoms): 44 to 61 s each on one H100.", "HISS single point with a search for lower states in our DFT code, 2 runs (281 to 282 atoms): 53 to 57 s each on one H200.", "TASK single point with a search for lower states in our DFT code, 3 runs (281 to 282 atoms): 84 to 191 s each on 16 vCPUs (AMD EPYC).", "TASK single point with a search for lower states in our DFT code (281 atoms): 15 s on one H200.", "r²SCAN relaxation in our DFT code, 10 runs (285 atoms): 10 to 20 s each on one H100.", "relaxations with a learned potential, and not DFT, 2 runs (285 atoms): 11 to 18 s each on one shared H100.", "r²SCAN single point with a search for lower states in our DFT code (285 atoms): 11 s on one H100.", "HSE06 single point with a search for lower states in our DFT code (285 atoms): 30 s on one H100.", "r²SCAN displacements of hydrogen in our DFT code (285 atoms): 282 s on 16 vCPUs (AMD EPYC 9755)."]}